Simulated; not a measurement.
{"formula": "AlSb", "space_group": "F-43m", "property": "the electronic and static permittivities, Born charges and optical vibrations at Γ", "method": {"name": "a repeat of the dielectric response, starting from the crystal as relaxed in r²SCAN+rVV10", "program": "VASP 6.6.1", "run_in": "r²SCAN+rVV10", "the_first_calculation_was_run_in": "r²SCAN+rVV10", "as_run": ["VASP calculated the response to a field from finite fields, and the vibrations at Γ from displacements in r²SCAN+rVV10, for the crystal as our DFT code relaxed it."], "by_quantity": ["birefringence: r²SCAN+rVV10, of the electrons alone, at long wavelengths; in size", "refractive index: r²SCAN+rVV10, of the electrons alone, at long wavelengths"], "the_first_calculation_in_general": "Perturbation theory gives the electronic permittivity and, except in most magnets, the Born charges. Where it can't take the ground state's functional, another stands in. Harmonic vibrations give the ions' part. Against measurements, r²SCAN's electronic permittivity was typically 5% off (HSE06's 2%), at worst 31% high or 66% low, and the top frequency 3%. Across 120 crystals, r²SCAN's static permittivity was typically 4% off below 20, and 21% above. Our DFT code gives the electrons' response and force constants. A repeat uses VASP. Our own scripts take slopes where runs give only forces or Berry phases, impose symmetry and sum rules, find the modes, and apply Gonze and Lee's formulas.", "caveats": ["VASP's response to a field is on a fixed k-mesh, and unlike our DFT code's has no test of its own error."]}, "notes": ["VASP calculated the response to a field from finite fields, and the vibrations at Γ from displacements in r²SCAN+rVV10, for the crystal as our DFT code relaxed it.", "VASP's response to a field is on a fixed k-mesh, and unlike our DFT code's has no test of its own error. We set its finite fields up to 2.5 times as strong as those from which VASP warns of tunnelling."], "values": {"electronic_permittivity": 10.06, "static_permittivity": 11.3, "refractive_index": 3.172, "birefringence": 0, "lowest_optical_vibration_at_Γ_in_cm⁻¹": 317, "highest_vibration_at_Γ_without_the_longitudinal_shift_in_cm⁻¹": 317, "highest_vibration_at_Γ_with_the_longitudinal_shift_in_cm⁻¹": 336}, "structure": {"cell": {"a": 6.159}, "sites": [["Al", "4a", 0, 0, 0], ["Sb", "4c", 0.25, 0.25, 0.25]], "relaxed_in": "r²SCAN+rVV10", "starting_structure": "a measured one from the Crystallography Open Database"}, "notes_on_the_results": {"notes": ["Electronic permittivity ε∞, with the ions held: 10.06. Well below the gap and above the vibrations, the mean gives a refractive index of 3.172.", "Born charges in e, as means over directions: Al +1.83, Sb −1.83.", "Static permittivity, with the ions free and the cell held: 11.3. The ions' part comes from the vibration at 317 cm⁻¹, whose kinetic energy is 82% Al and 18% Sb.", "Optical vibrations at Γ, without the longitudinal shift, in cm⁻¹: 317* (×3). Those marked * are infrared-active. With the field that a long polar wave brings, the highest frequency in any direction is 336 cm⁻¹."]}, "run_times": {"this_calculation": ["VASP, r²SCAN+rVV10 finite-field permittivity and Born charges with their ground state (2 atoms, 7×7×7 k-mesh): 32 min on 16 vCPUs (AMD EPYC).", "VASP, r²SCAN+rVV10 forces in one displaced cell for Γ phonons, 2 runs (2 atoms, 6×6×6 k-mesh): 30 to 37 s each on 16 vCPUs.", "Together these used 8.9 vCPU-hours."]}}